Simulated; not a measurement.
{"formula": "Sn4Bi2P", "space_group": "R-3m", "property": "plasma frequency and Fermi velocity", "method": {"name": "r²SCAN+rVV10", "program": "The DFT code and BoltzTraP2 26.3.1", "known_error": "In our tests on 28 metals, its plasma frequencies missed the measured ones by 13% in the median and were mostly too high, most of all in the magnets Fe and FeSn, at 1.7 and 2.6 times the measured."}, "notes": ["BoltzTraP2 interpolated the bands from 2148 irreducible k-points. The sums over the Fermi surface are at 300 K, without spin–orbit coupling. The plasma frequency is Drude's, unscreened. All electrons are taken to have one mean free path λ, which isn't calculated. Correlations that make electrons heavier are left out."], "values": {"plasma_frequency_eV": 5.09, "rms_fermi_velocity_1e5_m_per_s": 9.01, "resistivity_times_mean_free_path_1e-16_ohm_m2": 18.3, "lowest_plasma_frequency_eV": 3.87, "highest_plasma_frequency_eV": 5.6, "resistivity_times_mean_free_path_along_best_axis_1e-16_ohm_m2": 15.4, "resistivity_times_mean_free_path_along_worst_axis_1e-16_ohm_m2": 29.5}, "structure": {"cell": {"a": 4.273, "c": 37.479}, "sites": [["Sn", "6c", 0, 0, 0.14], ["Sn", "6c", 0, 0, 0.2957], ["Bi", "6c", 0, 0, 0.4278], ["P", "3a", 0, 0, 0]], "relaxed_in": "r²SCAN+rVV10", "starting_structure": "a calculated one from the Open Quantum Materials Database"}, "ground_state": {"method": "r²SCAN+rVV10", "program": "dft", "energy_above_hull_meV_per_atom": 89, "magnetic_order": "none"}, "notes_on_the_results": {"notes": ["The plasma frequency is 5.60 eV in the ab plane and 3.87 along c, with a root mean square of 5.09. On their own k-mesh, these sums have 0.34 states per eV and atom at the Fermi level.", "The resistivity times λ is 15.4 × 10⁻¹⁶ Ω m² in the ab plane and 29.5 along c, with a harmonic mean of 18.3."]}, "run_times": {"this_property": ["r²SCAN+rVV10 single point with band energies (7 atoms, 338 k-points, bands at 49 k-points): 18 s on 4 vCPUs (Intel Xeon).", "r²SCAN+rVV10 single point with band energies, 8 runs (7 atoms, 338 k-points): from 14 s (bands at 320 k-points) to 55 s (bands at 2,148 k-points) on 16 vCPUs (Intel Xeon), summing to 3.3 min.", "BoltzTraP2, band interpolation and Boltzmann transport, 5 runs (7 atoms): from 8 s (7 bands, 49 irreducible k-points) to 52 s (8 bands, 2,148 irreducible k-points) on 4 vCPUs (AMD EPYC), summing to 1.8 min.", "Together these used 61 vCPU-minutes."]}}